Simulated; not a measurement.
{"formula": "La2Ir4Sn3Sb", "space_group": "P-4m2", "property": "Mössbauer parameters", "of": {"nucleus": "119Sn"}, "method": {"name": "r²SCAN", "program": "dft", "known_error": "In our tests its isomer shifts missed 27 measured ones by 0.12 mm/s on average, and its splittings were typically a quarter off, and too large for tin(II)."}, "notes": ["The parameters are for atoms at rest. Velocities are for the γ ray of 23.87 keV. The splitting has the sign of eQVzz, for the excited level's tabulated quadrupole moment Q of −132 mb (Stone, IAEA, INDC(NDS)-0833, 2021). A site's number counts its element's sites in the structure's order.", "The isomer shift is against CaSnO₃ or SnO₂, from the density at the nucleus by a straight line that is fitted to the measured shifts of 27 sites. How well it ranks similar crystals hasn't been tested.", "Spin–orbit coupling is left out, which can move the gradients at and beside Ir, Sn and Sb. In our tests it moved some heavy elements' by next to nothing, and Bi's in Bi₂Se₃ by over half."], "structure": {"cell": {"a": 4.523, "c": 10.721}, "sites": [["La", "2g", 0, 0.5, 0.25], ["Ir", "1a", 0, 0, 0], ["Ir", "1b", 0.5, 0.5, 0], ["Ir", "2g", 0, 0.5, 0.6268], ["Sn", "1c", 0.5, 0.5, 0.5], ["Sn", "2g", 0, 0.5, 0.8698], ["Sb", "1d", 0, 0, 0.5]], "relaxed_in": "r²SCAN", "starting_structure": "a calculated one from the Alexandria database"}, "values": {"sites": {"Sn1": {"isomer_shift_mm_per_s": 1.57, "quadrupole_splitting_mm_per_s": 0.92, "Vzz_1e21_V_per_m2": -11.1, "asymmetry": 0, "Vzz_axis": "along c"}, "Sn2": {"isomer_shift_mm_per_s": 1.5, "quadrupole_splitting_mm_per_s": 0.6, "Vzz_1e21_V_per_m2": -7.27, "asymmetry": 0.01, "Vzz_axis": "along c (towards a neighbouring Ir)"}}, "mean_isomer_shift_mm_per_s": 1.52}, "ground_state": {"method": "r²SCAN", "program": "dft", "energy_above_hull_meV_per_atom": 8, "magnetic_order": "none"}, "notes_on_the_results": {"notes": ["By Löwdin's projections, Sn1's valence shell holds 1.36 s and 2.74 p electrons, of which the p orbital along the axis of Vzz holds 1.03 electrons, and the two across it 0.85 each on average; Sn2's valence shell holds 1.36 s and 2.86 p electrons, of which the p orbital along the axis of Vzz holds 0.98 electrons, and the two across it 0.94 each on average. These counts move charge from anions to cations, so they compare only between sites with like neighbours, and to about 0.03 electron. In our tests an imbalance of under 0.2 electron followed the gradient poorly. In a few test crystals an s electron was worth about +3.6 mm/s of shift, and a p electron −0.4."]}, "run_times": {"this_property": ["r²SCAN single point with electric field gradients (10 atoms, 1,800 k-points): 34 s on 16 vCPUs (AMD EPYC).", "r²SCAN single point with electric field gradients (10 atoms, 784 k-points): 59 s on 4 vCPUs (AMD EPYC).", "r²SCAN single point (10 atoms, 384 k-points): 49 s on 4 vCPUs (AMD EPYC).", "Together these used 16 vCPU-minutes."]}}